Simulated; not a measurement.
{"formula": "BaCa2MgSi2O8", "space_group": "P-3", "property": "refractive index and optical absorption", "method": {"name": "r²SCAN by independent particles, moved to HSE06's gap, without excitons, local fields, phonons or spin–orbit coupling", "program": "dft", "known_error": "In our tests on 54 crystals with direct gaps over 1.2 eV, it missed the refractive index measured below the gap by 3% on average, while Abbe numbers were about a quarter too high, and absorption near the edge was often only half the measured."}, "notes": ["The onsets share the error of HSE06's gap. In our tests on 19 crystals other than halides to which it gave over 6 eV, HSE06 missed the measured gap, mostly an edge of absorption, by 0.65 eV on average, and was usually too narrow.", "The remaining notes are on the crystal's structure and ground state.", "The gap in r²SCAN is typically 20 to 30% too narrow, by our tests."], "caution": "The crystal's structure or ground state is in some doubt; see the notes after the results.", "values": {"refractive_index_at_long_wavelengths": 1.74, "electronic_permittivity": 3.04, "refractive_index_at_589_nm": 1.76, "refractive_index_at_589_nm_by_polarisation": {"across c": 1.75, "along c": 1.78}, "birefringence_at_long_wavelengths": 0.029, "birefringence_at_589_nm": 0.03, "abbe_number": 61, "onset_of_direct_absorption_at_1_per_μm_eV": 7.1, "onset_above_band_gap_eV": 0.17, "onset_of_direct_absorption_at_10_per_μm_eV": 7.67, "direct_absorption_at_589_nm_per_μm": 0, "efficiency_of_an_ideal_solar_cell_0.5_μm_thick_by_direct_absorption_percent": 0.0}, "structure": {"cell": {"a": 5.426, "c": 6.8}, "sites": [["Ba", "1a", 0, 0, 0], ["Ca", "2d", "1/3", "2/3", 0.3407], ["Mg", "1b", 0, 0, 0.5], ["Si", "2d", "1/3", "2/3", 0.7727], ["O", "2d", "1/3", "2/3", 0.0084], ["O", "6g", 0.1163, 0.3544, 0.6752]], "relaxed_in": "r²SCAN", "starting_structure": "a measured one from the Crystallography Open Database"}, "ground_state": {"method": "r²SCAN", "program": "dft", "energy_above_hull_meV_per_atom": 0, "magnetic_order": "none"}, "notes_on_the_results": {"notes": ["Every transition is moved up by 0.93 eV, which makes the least direct gap 7.05 eV, as in HSE06. The band gap in HSE06 is 6.93 eV, and without phonons nothing is absorbed between the two.", "The transition across r²SCAN's least direct gap, at Γ, is allowed: its Kane energy 2|p|²/m is 2.6 eV, as a mean over polarisations (3.9 across c and 0.00 along c). That is summed over the 2 transitions within about 0.03 eV of the lowest.", "Some polarisation reaches 1 per μm at 7.07 eV, and at 7.58 eV all of them do, a spread of 0.51 eV. By axis, it is first reached at 7.07 eV across c and 7.58 eV along c.", "Up to 14 eV, the mean ε₂, smoothed, has a peak of 5.0 at 9.5 eV.", "The remaining notes are on the crystal's structure and ground state.", "Learned potentials relaxed some other structures of this formula and put them higher, and DFT didn't calculate them, so one may still be lower."]}, "run_times": {"this_property": ["HSE06 single point with band energies (14 atoms, 36 k-points, bands at 1 k-point): 13 s on 16 vCPUs (AMD EPYC).", "r²SCAN single point with independent-particle optics, 2 runs (14 atoms, 100 k-points): 6 s (1 k-point for the optics, 43 empty bands) and 2.4 min (57 empty bands) on 4 vCPUs (AMD EPYC).", "Together these used 13 vCPU-minutes."]}}